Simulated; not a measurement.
{"formula": "Rh10As4P", "space_group": "R-3m", "property": "orbital make-up of the electronic states", "method": {"name": "r²SCAN, with Löwdin's projections of the states", "program": "our DFT code", "known_error": "In our tests on 61 crystals, our DFT code and VASP agreed within 0.05 eV on a centre and 1 point on a share nine times in ten, but another choice of orbitals often changes a share by 10 to 60% of itself, and typically moves a centre by 0.1 eV, or by 0.3 for an early metal's d and 0.7 for a metal's p."}, "notes": ["Our DFT code projects the states on free atoms' orbitals, made orthogonal by Löwdin's method, and our own script averages over energy, so counts and shares are approximate.", "A shell's centre is the mean energy of the middle 80% of its filled states, over all its element's atoms, and its marks are the means around their 10% and 90% points. Its count includes its share of the bonds, so a formally empty shell has one too.", "Energies are from the Fermi level, and states are counted down to −12 eV, or −17 for As 4s, As 4p and P 3p. A shell may have gaps between its marks, so its centre is a mean and needn't be a level. Weight in a distant band can pull a mark far out, and the centre too.", "Densities of states are of both spins, and are converged to about 5%, except beside narrow peaks and in dips. Those at the Fermi level are averaged over about 0.1 eV, so beside a steep edge they take in its tail.", "The rest of the states lies in shells that aren't named, such as most elements' outer s, or in no orbital, as between the atoms. Most metals' empty p shells aren't projected on, so their neighbours' counts and shares take in part of that weight."], "structure": {"cell": {"a": 3.999, "c": 48.976}, "sites": [["Rh", "6c", 0, 0, 0.0476], ["Rh", "6c", 0, 0, 0.1499], ["Rh", "6c", 0, 0, 0.2513], ["Rh", "6c", 0, 0, 0.3484], ["Rh", "6c", 0, 0, 0.4492], ["As", "6c", 0, 0, 0.2005], ["As", "6c", 0, 0, 0.3987], ["P", "3a", 0, 0, 0]], "relaxed_in": "r²SCAN", "starting_structure": "a calculated one from the Materials Project"}, "values": {"filled_shells": {"Rh 4d": {"electrons_per_atom": 8.3, "centre_eV": -2.7, "lower_mark_eV": -5.5, "upper_mark_eV": -0.9}, "As 4s": {"electrons_per_atom": 1.5, "centre_eV": -12.71, "lower_mark_eV": -13.2, "upper_mark_eV": -7.7}, "As 4p": {"electrons_per_atom": 3.3, "centre_eV": -5.4, "lower_mark_eV": -6.6, "upper_mark_eV": -2.5}, "P 3p": {"electrons_per_atom": 3.3, "centre_eV": -5.61, "lower_mark_eV": -6.8, "upper_mark_eV": -2.4}}, "states_at_the_fermi_level_per_eV_per_atom": 0.34, "mean_states_per_eV_per_atom_in_ranges_from_the_fermi_level": {"−1.5 to 0 eV": 0.98, "−0.3 to 0 eV": 0.38, "0 to 0.3 eV": 0.31, "0 to 1.5 eV": 0.37}, "shares_at_the_fermi_level_percent": {"Rh 4d": 76, "As 4p": 11, "As 4s": 3, "P 3p": 3, "the rest": 8}, "states_at_the_fermi_level_per_eV_per_atom_of_its_element": {"Rh 4d": 0.39, "As 4s": 0.035, "As 4p": 0.14, "P 3p": 0.14}}, "ground_state": {"method": "r²SCAN", "program": "our DFT code", "energy_above_hull_meV_per_atom": 5, "magnetic_order": "none"}, "notes_on_the_results": {"notes": ["Within 1.5 eV of the Fermi level the density of states, per eV and atom and averaged over about 0.1 eV, is highest (1.60) at −1.05 eV. It stays above half of that from −2.58 to −0.63 eV, which reaches beyond those 1.5 eV. Within 1.5 eV of the Fermi level it is lowest (0.18) at +0.75 eV."]}, "run_times": {"this_property": ["Our DFT code, r²SCAN single point with density of states (15 atoms, 10×10×10 k-mesh, 19×19×19 k-mesh for the density of states): 1.8 min on 16 vCPUs (AMD EPYC)."]}}